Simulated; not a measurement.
{"reaction": "Zr(NMe2)3(OEt) → Zr(NMe2)2(OEt) + NMe2", "what": "Loss of NMe2 from tris(dimethylamido)(ethoxo)zirconium as a radical, in the gas", "ligands": {"NMe2": "dimethylamido", "OEt": "ethoxo"}, "about": "Each species is calculated as one uncharged molecule in vacuum, in its lowest form found, whatever its form in a real solid, liquid or vapour. Molecules are chosen to fill series, and some have never been made.", "series": ["Loss of NMe2 from M(NMe2)3(OEt) as a radical, in the gas", "Loss of X from Zr(OEt)X3 as a radical, in the gas", "Loss of NMe2 from Zr(NMe2)3Z as a radical, in the gas"], "method": {"program": "The DFT code, in Gaussian basis sets, with all electrons and scalar relativity (X2C).", "structures": "Shapes, conformers and spins were searched with the learned potential OrbMol-v2. The lowest few of each spin were then relaxed in PBE0-D3(BJ), which also gave the harmonic vibrations. That used x2c-TZVPPall on C and H, and the energies' basis on other atoms.", "energies": "Single points on those structures, each with a search for lower electronic states, in x2c-TZVPPall (quadruple zeta from K on) with added diffuse functions, and with no counterpoise correction. Open shells are unrestricted, and so is a singlet where that lowers it. Each species has the spin that is lowest in ωB97M-V, which is the main method. ωB97M(2) is a double hybrid. Its second-order term can fail badly for a partly filled d shell, above all in the first row.", "CCSD(T)": "On restricted Hartree–Fock orbitals, in x2c-TZVPPall, plus MP2's change on going to x2c-QZVPPall with added diffuse functions. Hf to Hg instead have cc-pwCVTZ-PP and cc-pwCVQZ-PP, with core potentials. The valence is correlated, with any shells just under it, and the rest is frozen. It isn't extrapolated to a complete basis.", "thermal_terms": "An ideal gas at 1 bar, of rigid rotors with PBE0-D3(BJ)'s unscaled harmonic vibrations. The entropy of modes under about 100 cm⁻¹ is damped by Grimme's formula. Only one conformer counts, so entropies and free energies of floppy molecules are rough. All the methods share these terms, and the spin–orbit shift.", "charges_and_bond_orders": "Intrinsic charges and spin populations come from the DFT code's own form of intrinsic atomic orbitals, and bond orders are Wiberg–Mayer indices in similar orbitals.", "spin_orbit_coupling": "Its shift is that of self-consistent two-component PBE0, in a triple-zeta basis with spin–orbit core potentials on heavy atoms. A light degenerate radical has its first-order lowering instead, and a free F, Cl or Br atom has its hydride's shift plus that lowering (an atom's from the DFT code's built-in PBE atom)."}, "check_against_measurements": "This reaction counts as unchecked, as the check had too few cases like it. On 30 measured transition metals' bond enthalpies (nearly all to F, Cl or methyl, and none of them to Zr or Hf), ωB97M-V is off by a mean of 18 kJ/mol (4.8%), and passes the marks that were set beforehand.", "check_of_the_search": "Of 139 random reactions that were searched again, with 2.5 times the effort and other random starts, 0 of 263 species and 2 of 32 saddles came out over 4 kJ/mol lower. The largest fall in a barrier was 41 kJ/mol (13%). The reaction enthalpies moved by a mean of 0.1 kJ/mol (0.04%). That leaves out 1 whose repeat hadn't ended.", "products_less_reactants": {"enthalpy_at_298_K_kJ_per_mol": {"ωB97M-V": 365.2, "PBE0-D3(BJ)": 349.0, "r²SCAN-D4": 339.2, "ωB97M(2)": 368.3, "CCSD(T)": 368.5}, "agreement": "The 5 values agree on its sign. They span 29 kJ/mol, or 8% of ωB97M-V's.", "its_parts_kJ_per_mol": {"ωB97M-V electronic energy": 374.3, "spin–orbit shift": 0.0, "PBE0-D3(BJ) zero-point energy": -9.9, "heating to 298 K": 0.8}, "PBE0-D3(BJ)_entropy_at_298_K_J_per_mol_K": 180, "ωB97M-V_Gibbs_energy_at_1_bar_kJ_per_mol": {"298 K": 312, "500 K": 274, "700 K": 237}, "D3(BJ)_dispersion's_part_of_PBE0's_value_kJ_per_mol": 20.0}, "the_broken_bond_in_PBE0-D3(BJ)": {"ligand": "NMe2", "distances_Å": {"Zr–N": 2.048}, "bond_order": 0.95, "relaxed_force_constant_N_per_m": 280, "ligand's_intrinsic_charge_e": -0.34, "ligand's_Bader_charge_e": -0.59, "electronic_energy_to_part_the_unrelaxed_fragments_kJ_per_mol": 387, "their_relaxation_afterwards_kJ_per_mol": {"the rest": -28, "the ligand": -1}}, "ceilings_on_the_rate": {"method": "A rough ceiling, as no path was searched: the equilibrium constant, times the rate at which the two products would rejoin if every collision of hard spheres 5 Å across did so, and at most kT/h. A barrier to rejoining, a change of spin or the need to line up makes the real rate lower, perhaps by powers of ten. It's the forward rate alone, in the high-pressure limit, so a small molecule at a reactor's pressure can be far slower, and a surface far faster. The rates aren't checked against measurements, and an error of 10 kJ/mol changes one 8-fold at 300 °C. The methods share their entropies, whose error can be tenfold too, and isn't in the spread.", "200 °C": {"log10_of_the_rate_per_s": {"ωB97M-V": -21.0, "PBE0-D3(BJ)": -19.2, "r²SCAN-D4": -18.1, "ωB97M(2)": -21.3, "CCSD(T)": -21.3}, "spread_across_methods_in_powers_of_ten": 3.2, "in_ωB97M-V": {"set_by": "the products' parting", "ΔH_kJ_per_mol": 363, "log10_of_the_prefactor_of_exp(−ΔH/RT)_per_s": 19.1}}, "300 °C": {"log10_of_the_rate_per_s": {"ωB97M-V": -14.0, "PBE0-D3(BJ)": -12.5, "r²SCAN-D4": -11.6, "ωB97M(2)": -14.2, "CCSD(T)": -14.3}, "spread_across_methods_in_powers_of_ten": 2.7, "in_ωB97M-V": {"set_by": "the products' parting", "ΔH_kJ_per_mol": 362, "log10_of_the_prefactor_of_exp(−ΔH/RT)_per_s": 19.1}}, "400 °C": {"log10_of_the_rate_per_s": {"ωB97M-V": -9.0, "PBE0-D3(BJ)": -7.8, "r²SCAN-D4": -7.0, "ωB97M(2)": -9.3, "CCSD(T)": -9.3}, "spread_across_methods_in_powers_of_ten": 2.3, "in_ωB97M-V": {"set_by": "the products' parting", "ΔH_kJ_per_mol": 361, "log10_of_the_prefactor_of_exp(−ΔH/RT)_per_s": 19.0}}}, "species": [{"species": "Zr(NMe2)3(OEt)", "name": "tris(dimethylamido)(ethoxo)zirconium", "formula": "C8H23N3OZr", "spin": "singlet", "starts_relaxed": {"by the learned potential": 40, "by DFT, until clearly higher": 2}, "in_PBE0-D3(BJ)": {"bonds_to_the_centre": [{"ligand": "NMe2", "count": 3, "distances_Å": {"Zr–N": 2.045}, "bond_order": 0.95, "relaxed_force_constant_N_per_m": 281, "ligand's_intrinsic_charge_e": -0.34}, {"ligand": "OEt", "count": 1, "distances_Å": {"Zr–O": 1.946}, "bond_order": 0.92, "relaxed_force_constant_N_per_m": 326, "ligand's_intrinsic_charge_e": -0.41}], "angles_degrees": {"N–Zr–N": [107, 108], "N–Zr–O": [111, 112]}, "centre's_charge_e": {"intrinsic": 1.43, "Bader": 2.45}, "dipole_moment_D": 0.44, "highest_filled_level_eV": -5.86, "orbital_gap_eV": 5.56, "zero_point_energy_kJ_per_mol": 821.9, "entropy_at_298_K_J_per_mol_K": 638, "strongest_harmonic_infrared_bands_[cm⁻¹,km/mol]": [[542, 218], [985, 397], [1213, 651], [2963, 711], [2996, 391]], "atoms_Å": "Zr 0.000 0.000 0.000; C 2.101 -1.627 1.321; N 0.891 -0.897 1.608; C 0.581 -0.868 3.011; H 2.314 -1.629 0.245; H 2.978 -1.192 1.823; H 2.029 -2.679 1.634; H 1.388 -0.405 3.600; H -0.334 -0.300 3.188; H 0.431 -1.880 3.415; C -1.117 -1.136 -2.558; N -0.752 -1.475 -1.205; C -0.898 -2.881 -0.934; H -2.174 -1.362 -2.765; H -0.972 -0.067 -2.747; H -0.514 -1.681 -3.299; H -0.286 -3.496 -1.611; H -0.594 -3.107 0.090; H -1.940 -3.212 -1.054; C -1.239 2.337 1.381; N -1.566 1.092 0.731; C -2.985 0.879 0.629; H -0.154 2.483 1.428; H -1.613 2.370 2.415; H -1.660 3.205 0.851; H -3.461 0.836 1.620; H -3.481 1.685 0.069; H -3.193 -0.063 0.118; C 3.545 1.698 -0.551; C 2.312 1.911 -1.405; O 1.246 1.133 -0.974; H 3.865 0.655 -0.593; H 3.336 1.948 0.491; H 4.370 2.325 -0.898; H 2.024 2.971 -1.382; H 2.539 1.669 -2.451"}}, {"species": "Zr(NMe2)2(OEt)", "name": "bis(dimethylamido)(ethoxo)zirconium", "formula": "C6H17N2OZr", "spin": "doublet", "⟨S²⟩_in_ωB97M-V": 0.752, "starts_relaxed": {"by the learned potential": 32, "by DFT, until clearly higher": 3}, "in_PBE0-D3(BJ)": {"bonds_to_the_centre": [{"ligand": "NMe2", "count": 2, "distances_Å": {"Zr–N": 2.044}, "bond_order": 0.98, "relaxed_force_constant_N_per_m": 277, "ligand's_intrinsic_charge_e": -0.34}, {"ligand": "OEt", "count": 1, "distances_Å": {"Zr–O": 1.925}, "bond_order": 1.01, "relaxed_force_constant_N_per_m": 348, "ligand's_intrinsic_charge_e": -0.37}], "angles_degrees": {"N–Zr–N": [123], "N–Zr–O": [116, 121]}, "centre's_charge_e": {"intrinsic": 1.04, "Bader": 1.89}, "centre's_intrinsic_spin_population": 1.06, "dipole_moment_D": 0.28, "highest_filled_level_eV": -4.01, "orbital_gap_eV": 3.07, "zero_point_energy_kJ_per_mol": 609.3, "entropy_at_298_K_J_per_mol_K": 539, "strongest_harmonic_infrared_bands_[cm⁻¹,km/mol]": [[984, 213], [1206, 276], [1216, 318], [2972, 479], [3009, 240]], "atoms_Å": "Zr 0.000 0.000 0.000; C 0.458 2.959 -0.390; N 0.214 1.718 -1.087; C 0.159 1.912 -2.511; H 0.500 2.801 0.692; H -0.334 3.696 -0.582; H 1.413 3.414 -0.691; H 1.102 2.320 -2.903; H -0.028 0.970 -3.033; H -0.643 2.609 -2.796; C -0.474 -2.064 -2.269; N -0.349 -1.814 -0.856; C -0.499 -3.021 -0.080; H -0.357 -1.143 -2.847; H 0.287 -2.772 -2.627; H -1.459 -2.484 -2.521; H -0.403 -2.811 0.988; H 0.263 -3.769 -0.342; H -1.483 -3.485 -0.240; C 0.510 1.735 3.559; C 0.245 0.271 3.282; O 0.117 0.008 1.921; H 1.435 2.056 3.077; H -0.309 2.352 3.183; H 0.605 1.912 4.633; H -0.673 -0.045 3.793; H 1.062 -0.339 3.687"}}, {"species": "NMe2", "name": "dimethylaminyl radical", "formula": "C2H6N", "smiles": "C[N]C", "spin": "doublet", "⟨S²⟩_in_ωB97M-V": 0.754}], "run_times": ["search over shapes, conformers and spins, with the learned potential OrbMol-v2, 3 runs (9 to 36 atoms): 11 to 482 s each on 4 vCPUs (AMD EPYC).", "PBE0-D3(BJ) relaxations and vibrations, in the DFT code, 2 runs (27 to 36 atoms): 700 to 1,072 s each on 16 vCPUs (AMD EPYC).", "single points in four functionals, with PBE0's charges and bond orders, in the DFT code, 2 runs (27 to 36 atoms): 302 to 400 s each on 16 vCPUs (AMD EPYC).", "PBE0-D3(BJ) relaxations and vibrations, in the DFT code (9 atoms): 16 s on 4 vCPUs (AMD EPYC).", "single points in four functionals, with PBE0's charges and bond orders, in the DFT code (9 atoms): 31 s on 4 vCPUs (AMD EPYC).", "PBE0 single points without and with spin–orbit coupling, in the DFT code (36 atoms): 45 s on 16 vCPUs (AMD EPYC).", "CCSD(T) in a triple-zeta basis, and MP2 in a quadruple-zeta one, in the DFT code, 2 runs (27 to 36 atoms): 64 to 110 s each on one H200.", "PBE0 single points without and with spin–orbit coupling, in the DFT code (27 atoms): 358 s on 8 vCPUs (AMD EPYC).", "PBE0 single points without and with spin–orbit coupling, in the DFT code (9 atoms): 23 s on 4 vCPUs (AMD EPYC).", "CCSD(T) in a triple-zeta basis, and MP2 in a quadruple-zeta one, in the DFT code (9 atoms): 28 s on 8 vCPUs (AMD EPYC).", "PBE0-D3(BJ) single points of the two unrelaxed fragments, in the DFT code (27 atoms): 38 s on 8 vCPUs (AMD EPYC)."]}